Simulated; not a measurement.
{"formula": "C16H17N3O4", "space_group": "P-1", "property": "point defect", "of": {"defect": "O vacancy", "site": ["O", "2i", 0.3919, 0.9519, 0.7352]}, "method": {"name": "HSE06 supercell at one k-point, with the atoms held where r²SCAN+rVV10 left them after a search in PBEsol, and corrected for its size", "program": "VASP 6.6.1, with our DFT code for the band gap and the permittivities, and pydefect 0.10.1 for the correction", "known_error": "Seven anion vacancies' levels were 0.5 eV from measured ones on average."}, "caution": "Some of these results are doubtful; see the notes after them.", "structure": {"cell": {"a": 6.433, "b": 10.534, "c": 11.297, "alpha": 75.4, "beta": 85.52, "gamma": 75.97}, "sites": [["C", "2i", 0.0132, 0.2473, 0.4899], ["C", "2i", 0.0337, 0.4007, 0.1616], ["C", "2i", 0.0885, 0.3145, 0.5696], ["C", "2i", 0.0944, 0.0823, 0.3674], ["C", "2i", 0.0974, 0.746, 0.9798], ["C", "2i", 0.1161, 0.2192, 0.0563], ["C", "2i", 0.1223, 0.8887, 0.6577], ["C", "2i", 0.1196, 0.4701, 0.2389], ["C", "2i", 0.1609, 0.1511, 0.4412], ["C", "2i", 0.1796, 0.5669, 0.874], ["C", "2i", 0.1792, 0.2948, 0.1254], ["C", "2i", 0.2042, 0.7223, 0.5407], ["C", "2i", 0.2434, 0.6402, 0.9453], ["C", "2i", 0.2708, 0.0999, 0.0268], ["C", "2i", 0.2718, 0.7893, 0.6151], ["C", "2i", 0.4533, 0.7391, 0.2387], ["H", "2i", 0.1481, 0.8037, 0.0347], ["H", "2i", 0.1904, 0.4396, 0.7034], ["H", "2i", 0.2068, 0.0062, 0.3312], ["H", "2i", 0.2611, 0.3009, 0.5771], ["H", "2i", 0.2489, 0.0908, 0.9347], ["H", "2i", 0.246, 0.0073, 0.0907], ["H", "2i", 0.2968, 0.4858, 0.8474], ["H", "2i", 0.329, 0.1282, 0.4634], ["H", "2i", 0.3172, 0.6453, 0.5057], ["H", "2i", 0.3432, 0.2694, 0.1556], ["H", "2i", 0.2863, 0.7812, 0.2609], ["H", "2i", 0.4087, 0.6144, 0.9734], ["H", "2i", 0.4356, 0.1047, 0.0366], ["H", "2i", 0.4368, 0.7637, 0.643], ["H", "2i", 0.4653, 0.7331, 0.1428], ["H", "2i", 0.4484, 0.1933, 0.7508], ["H", "2i", 0.4363, 0.5525, 0.3098], ["O", "2i", 0.0635, 0.0492, 0.7701], ["O", "2i", 0.3143, 0.4524, 0.2514], ["O", "2i", 0.3919, 0.9519, 0.7352], ["O", "2i", 0.469, 0.3896, 0.6815], ["N", "2i", 0.0266, 0.4481, 0.7019], ["N", "2i", 0.0491, 0.6122, 0.3716], ["N", "2i", 0.197, 0.9674, 0.7265]], "relaxed_in": "r²SCAN+rVV10", "starting_structure": "a measured one from the Crystallography Open Database"}, "values": {"host_band_gap_eV": 2.6, "stable_charges": [1, 0], "transition_levels": [{"charges": "+1/0", "above_valence_band_eV": 0.05, "below_conduction_band_eV": 2.54}]}, "ground_state": {"method": "r²SCAN+rVV10", "program": "our DFT code", "energy_above_hull_meV_per_atom": 289, "magnetic_order": "none"}, "notes_on_the_results": {"notes": ["Charges from +2 to −2 were calculated, in a supercell of 160 atoms whose images lie 10.9 Å apart. There, at one mean-value k-point, away from Γ, VASP relaxed ten defect structures with PBEsol, and then, with r²SCAN+rVV10, the best at each charge that the defect held. A relaxation stops, often at its first step in the second functional, once it is predicted to gain under 4 meV more in the first or 8 meV in the second, and that gain is counted. One that runs out of steps may have up to 50 meV left. The size correction (after Kumagai and Oba) uses a static permittivity of 2.8 to 5.5 by axis. Of three sites it is on the one that is lowest at a charge of 0, by 0.44 and 2.60 eV in PBEsol. Its other charges were started only there, and on another site its levels may differ. Of the four sites that O has, only three were calculated.", "VASP then ran HSE06 on two of the defect's structures and on the perfect cell, with the atoms held. Those are the states that were stable in r²SCAN or might become so, and the hybrid hasn't tested any other charge. The valence-band top is the perfect cell's highest level, moved by r²SCAN's step from its k-point to the true top, and the gap of 2.6 eV is HSE06's by our DFT code.", "As the Fermi level rises through the gap, the defect's charge goes from +1 to 0. (+1/0) lies 0.05 eV above the valence-band top and 2.54 eV below the conduction-band bottom. No negative state was found to be stable in the gap.", "Counting from the valence-band top, the study from r²SCAN+rVV10's energies, in the same gap, has no level in the gap.", "At a charge of 0, its nearest N (at first 1.23 Å away) moves about 0.1 Å inwards. At a charge of +1, with one unpaired electron and 81% of the atoms' spin on one O and one N, its nearest N (at first 1.23 Å away) moves about 0.1 Å outwards.", "At a charge of 0, HSE06 leaves a force of 0.9 eV/Å, net of any in the perfect cell, on an atom, so that state might gain up to some tenths of an eV by relaxing.", "The level (+1/0) lies so near the valence-band top that the charge +1 may not be stable. HSE06 often makes so wide a gap too narrow, by a few tenths of an eV or, in the widest, by over 2 eV, so levels may lie further from one edge or both than is given, and one just inside the true gap may be missed.", "The remaining notes are on the crystal's structure and ground state.", "Its volume ends 9% smaller than in the measured structure from which it began. The calculation leaves out thermal and zero-point expansion.", "In our tests on crystals of molecules, so narrow a gap in r²SCAN+rVV10 was typically 25 to 40% narrower than HSE06's, which may itself be too narrow."]}, "run_times": {"this_property": ["Our DFT code, r²SCAN single point, 2 runs (80 atoms): 12 s (16 k-points) and 54 s (72 k-points) on 16 vCPUs (Intel Xeon).", "Our DFT code, r²SCAN single point with band energies, 4 runs (80 atoms): from 9 s (16 k-points, bands at 15 k-points) to 22 s (16 k-points, bands at 89 k-points) on 16 vCPUs (AMD EPYC), summing to 61 s.", "Our DFT code, HSE06 single point with band energies (80 atoms, 12 k-points, bands at 2 k-points): 3.6 min on 32 vCPUs (Intel Xeon).", "Our DFT code, r²SCAN DFPT Γ-point phonons, permittivity and Born charges with their ground state (80 atoms, 24 k-points, further k-points of its own for the field's response): 4.1 min on 16 vCPUs (AMD EPYC).", "pydefect, finite-size charge corrections, 10 runs: 2 to 4 s each on 4 vCPUs, summing to 26 s.", "Its runs, timed or not, include those on the perfect crystal, and the semilocal search for the defect's structures."]}}